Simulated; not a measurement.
{"compound": "Ti(C5H5)2(OMe)Cl", "formula": "C11H13ClOTi", "g_per_mol": 244.5, "ligands_with_charges_guessed_from_their_bond_lengths": {"C5H5": "c1cc[cH-]c1, bound by 5 C", "OMe": "C[O-], bound by 1 O", "Cl": "[Cl-], bound by 1 Cl"}, "crystal": "The start is a measured structure (at 295 K, Gibson et al., 1996, doi:10.1107/S0108270195012297; COD 2004660). As it's used here, it's in Pbca and is made of molecules, with 8 C11H13ClOTi in a primitive cell.", "method": "Plane-wave PAW DFT in VASP 6.6.1, at 520 eV, without spin–orbit coupling. rev-vdW-DF2 relaxed the crystal, with its cell and in its starting symmetry unless a mode at Γ proved clearly unstable, and the free molecule. r²SCAN-D4, r²SCAN+rVV10 and, in all but the dearest crystals, PBE0-D4 are single points on those structures. The compound is taken to stay this crystal and to evaporate whole: melting, other crystal forms, the loss of a ligand and decomposition weren't calculated, so a value doesn't show that it can be sublimed. Each molecule is in a cube that keeps it over 9 Å from its images, with a dipole correction. The crystal's k-mesh is 2×2×1 for its energies, in a primitive cell of 11.4×12.4×14.6 Å, and repeats over at least 10.5 Å for its relaxation. PBE0's exact exchange is cut off at 7 Å in both phases. No larger or smaller molecule was tried in the vapour. Its vibrations weren't calculated, so it has no vapour pressure, and the crystal's stability is untested.", "known_errors": ["In a check against measurements, rev-vdW-DF2 met our marks for enthalpies and temperatures, but missed our mark for changes between like compounds. They're mostly halides, carbonyls, cyclopentadienyls and β-diketonates, with no amide or alkoxide. Some vibrations, single points and gases' shapes were redone after its first scores.", "On 69 measured crystals the enthalpy's mean error was 13% in rev-vdW-DF2, 13% in r²SCAN-D4, 19% in r²SCAN+rVV10 and 11% in PBE0-D4, with biases of +8%, +3%, +17% and +3%. Part of that is the measurements', as two of one compound differ by 13% on average, in the 39 that have several. In rev-vdW-DF2 the change between 92 like pairs was off by 14 kJ/mol (81% of its mean size), with the right sign in 40 of the 53 changes of 10 kJ/mol or more.", "On 29, the kelvins at which a measured pressure is reached were off by 8%, 12%, 8% and 12%, in that order of methods, and the pressures by a mean 1.0, 1.6, 1.0 and 1.7 powers of ten. For the 16 metal-organics, hypothetical packings included, log10 of the calculated pressure over the measured one averaged +1.2, +1.9, +0.1 and +2.4, and 9 M(acac)3's entropies of sublimation were 12 to 20% too high, which r²SCAN+rVV10's high enthalpies offset.", "Hypothetical packings were off by 24% in 25 enthalpies and 15% in 6 temperatures, in rev-vdW-DF2. The worst temperature, ZrBr4's, was off by -44%.", "A second DFT program, our DFT code, repeated 44 early crystals' static energies on the same structures. It differed by a mean 1.5% in r²SCAN+rVV10, but was always lower in rev-vdW-DF2: by 4 to 7% for compounds with carbon, and by up to 18% for halides.", "In small crystals, 680 eV (six tested) or finer grids (five) moved the static energies by 0.6% at most. Another 3 Å on the least vacuum and the mesh's least repeat (eleven) moved them by up to 0.3%, or 2% in SbI3. A larger cell for the vibrations moved six crystals' entropies by up to 1.6%, and their lowest optical modes by up to 7%, but in 39 whose first cell had forces of over 0.04 eV/Å it moved the entropy by up to 6%, and in 17 of those a low mode by 10 to 58%. ", "For a random 30 early molecules of over 35 atoms, a longer search of the gas's shapes, from another seed, gained at most 0.6 kJ/mol (0.3% of the static energy). "], "spin": {"net_unpaired_electrons": "0", "about": "No other spin of the crystal's own molecule was calculated."}, "sublimation": [{"change": "Ti(C5H5)2(OMe)Cl, crystal → Ti(C5H5)2(OMe)Cl, gas", "static_energy_kJ_per_mol": {"rev-vdW-DF2": 115.4, "r²SCAN-D4": 103.3, "r²SCAN+rVV10": 120.2, "PBE0-D4": 101.0, "range": "19.2 kJ/mol, 17% of their mean size"}, "enthalpy_at_298_K_kJ_per_mol_guessed_as_2RT_less": {"rev-vdW-DF2": 110.5, "r²SCAN-D4": 98.4, "r²SCAN+rVV10": 115.2, "PBE0-D4": 96.0, "range": "19.2 kJ/mol, 18% of their mean size"}}], "parts_of_the_first_static_energy_kJ_per_mol": {"parting_the_rigid_molecules_in_rev-vdW-DF2": 121.6, "their_relaxing_in_the_gas_in_rev-vdW-DF2": -6.2, "the_D4_term_of_r²SCAN-D4": 54.6, "the_D4_term_of_PBE0-D4": 92.2}, "in_rev-vdW-DF2": {"mean_bonds_Å": {"measured": {"Ti–Cl": 2.411, "Ti–O": 1.84, "Ti–C": 2.388}, "relaxed_crystal": {"Ti–Cl": 2.422, "Ti–O": 1.85, "Ti–C": 2.411}, "gas": {"Ti–Cl": 2.358, "Ti–O": 1.856, "Ti–C": 2.42}}, "crystal": {"density_g_per_cm3": 1.568, "short_contacts_between_molecules_Å": {"Cl···H": 2.7, "C···H": 2.67, "C···C": 3.26, "Ti···C": 4.3}, "space_group": "Pbca", "hall_symbol": "-P 2ac 2ab", "cell_Å_and_degrees": [11.367, 14.649, 12.439, 90.0, 90.0, 90.0], "fractional_sites": "Ti 0.8718 0.8211 0.8232; Cl 0.0350 0.8144 0.9481; O 0.7669 0.8603 0.9272; C 0.7419 0.9399 0.9861; C 0.8336 0.9731 0.7577; C 0.8246 0.9109 0.6705; C 0.9506 0.9718 0.7954; C 0.9391 0.8748 0.6502; C 0.0159 0.9111 0.7282; C 0.7747 0.7121 0.7086; C 0.8931 0.6811 0.7182; C 0.7216 0.7064 0.8115; C 0.9129 0.6578 0.8271; C 0.8070 0.6739 0.8850; H 0.6639 0.9750 0.9523; H 0.7214 0.9207 0.0699; H 0.8165 0.9886 0.9871; H 0.7615 0.0124 0.7920; H 0.7446 0.8961 0.6254; H 0.9847 0.0087 0.8647; H 0.9630 0.8262 0.5875; H 0.1084 0.8937 0.7363; H 0.7314 0.7343 0.6350; H 0.9554 0.6757 0.6522; H 0.6332 0.7282 0.8324; H 0.9956 0.6337 0.8609; H 0.7941 0.6667 0.9710"}, "gas": {"Ti(C5H5)2(OMe)Cl": {"search": "The learned potential OrbMol-v2 relaxed 24 shaken starts, with any groups turned, and no other isomer tried. DFT relaxed the shape that it has in the crystal's start, and the potential's lowest. The first ended lower, by 0.8 kJ/mol. One ring was then turned halfway to its next atom and it was relaxed again, which gained under 0.3 kJ/mol, if anything.", "ligand_atoms_at_bonding_distance": "Ti has 10 C and 1 Cl and 1 O", "dipole_D": 3.24, "structure_Å": "Ti -0.045 0.069 0.021; Cl 0.946 -1.644 1.303; O 0.489 1.387 1.214; C 1.729 1.735 1.778; C 1.499 1.273 -1.400; C 0.330 0.996 -2.151; C 2.113 0.047 -1.070; C 0.255 -0.417 -2.335; C 1.342 -1.000 -1.656; C -2.283 0.349 -0.836; C -2.152 -1.020 -0.481; C -2.187 1.121 0.349; C -1.995 -1.088 0.927; C -2.016 0.230 1.438; H 2.476 2.024 1.014; H 1.589 2.586 2.467; H 2.135 0.875 2.343; H 1.819 2.261 -1.077; H -0.359 1.737 -2.549; H 2.989 -0.090 -0.442; H -0.519 -0.950 -2.881; H 1.540 -2.063 -1.553; H -2.437 0.736 -1.840; H -2.163 -1.868 -1.162; H -2.196 2.207 0.408; H -1.834 -1.992 1.504; H -1.840 0.514 2.471"}}}, "run_times": ["r²SCAN single point on a molecule, to choose its spin, in VASP (27 atoms): 81 s on 16 vCPUs (AMD EPYC).", "rev-vdW-DF2 relaxation of a crystal and its cell in VASP (216 atoms): 3,097 s on 32 vCPUs (Intel Xeon).", "single points on a crystal, up to r²SCAN+rVV10, in VASP (216 atoms): 635 s on 32 vCPUs (AMD EPYC).", "single points on a crystal, up to PBE0, in VASP (216 atoms): 6,711 s on 32 vCPUs (AMD EPYC).", "rev-vdW-DF2 single point on a molecule in its crystal's shape, in VASP (27 atoms): 93 s on 16 vCPUs (AMD EPYC).", "a search of a molecule's shapes, with the learned potential OrbMol-v2 (27 atoms): 131 s on 8 vCPUs (AMD EPYC).", "rev-vdW-DF2 relaxation of a molecule in VASP, 3 runs (27 atoms): 566 to 1,150 s each on 16 vCPUs (AMD EPYC, Intel Xeon).", "single points on a molecule, up to r²SCAN+rVV10, in VASP (27 atoms): 264 s on 16 vCPUs (AMD EPYC).", "single points on a molecule, up to PBE0, in VASP (27 atoms): 109 s on 16 vCPUs (AMD EPYC)."]}